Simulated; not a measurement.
{"formula": "CaO2", "space_group": "Pna2_1", "property": "Raman spectrum", "method": {"name": "harmonic modes at Γ, from force constants, Born charges and Raman tensors by perturbation theory in r²SCAN, with Placzek's formula for a powder's areas at 532 nm and 300 K, off resonance", "program": "The DFT code, with our own scripts for the modes, their symmetries and their areas", "known_error": "In our tests on 40 insulators, half of 110 measured Raman lines were met within 1.4%, and nine in ten within 7%; the line of largest area was the one that is measured strongest in 8 of 10 crystals (whose spectra we took from memory), and no efficiency was set against a measured one."}, "notes": ["Strongest means of largest area. Widths aren't calculated, and a narrow line may stand taller.", "Only a few kinds of bond are examined in naming a mode's motion, so it may also stretch others.", "Polar modes are given at their transverse frequencies, with only the Raman area that is scattered within about 15 cm⁻¹ of those. Their longitudinal and oblique waves scatter at other frequencies, and are left out of the lines, the total and the shares.", "The remaining notes are on the crystal's structure and ground state.", "The gap in r²SCAN is typically 20 to 30% too narrow, by our tests."], "structure": {"cell": {"a": 7.035, "b": 3.581, "c": 5.908}, "sites": [["Ca", "4a", 0.1264, 0.1534, 0], ["O", "4a", 0.081, 0.3492, 0.3933], ["O", "4a", 0.1653, 0.1592, 0.5946]], "relaxed_in": "r²SCAN", "starting_structure": "a calculated one from the Open Quantum Materials Database"}, "values": {"lines_allowed_by_symmetry": 33, "strongest_line_cm-1": 888, "strongest_line_percent_of_area": 32, "strongest_line_efficiency_1e-9_per_cm_per_sr": 230, "total_efficiency_1e-9_per_cm_per_sr": 710, "lines": [{"frequency_cm-1": 139, "symmetry": "A1", "area_percent_of_strongest": 3, "kinetic_energy_and_motion": "Ca 63%, O 37%"}, {"frequency_cm-1": 139, "symmetry": "A2", "area_percent_of_strongest": "<1", "kinetic_energy_and_motion": "Ca 68%, O 32%"}, {"frequency_cm-1": 177, "symmetry": "A2", "area_percent_of_strongest": 2, "kinetic_energy_and_motion": "Ca 77%, O 23%"}, {"frequency_cm-1": 182, "symmetry": "B1", "area_percent_of_strongest": 2, "kinetic_energy_and_motion": "Ca 88%"}, {"frequency_cm-1": 184, "symmetry": "A1", "area_percent_of_strongest": 5, "kinetic_energy_and_motion": "Ca 90%"}, {"frequency_cm-1": 184, "symmetry": "B2", "area_percent_of_strongest": "<1", "kinetic_energy_and_motion": "Ca 66%, O 34%"}, {"frequency_cm-1": 208, "symmetry": "B2", "area_percent_of_strongest": 4, "kinetic_energy_and_motion": "O 80%, Ca 20%"}, {"frequency_cm-1": 231, "symmetry": "A1", "area_percent_of_strongest": 1, "kinetic_energy_and_motion": "O 69%, Ca 31%; shifts O₂ groups"}, {"frequency_cm-1": 233, "symmetry": "A2", "area_percent_of_strongest": 3, "kinetic_energy_and_motion": "O 96%; shifts O₂ groups"}, {"frequency_cm-1": 248, "symmetry": "B1", "area_percent_of_strongest": 1, "kinetic_energy_and_motion": "O 59%, Ca 41%; shifts O₂ groups"}, {"frequency_cm-1": 261, "symmetry": "B1", "area_percent_of_strongest": 2, "kinetic_energy_and_motion": "O 53%, Ca 47%"}, {"frequency_cm-1": 266, "symmetry": "B2", "area_percent_of_strongest": "<1", "kinetic_energy_and_motion": "Ca 51%, O 49%"}, {"frequency_cm-1": 267, "symmetry": "A2", "area_percent_of_strongest": 4, "kinetic_energy_and_motion": "O 57%, Ca 43%"}, {"frequency_cm-1": 277, "symmetry": "A1", "area_percent_of_strongest": "<1", "kinetic_energy_and_motion": "O 76%, Ca 24%; shifts O₂ groups"}, {"frequency_cm-1": 283, "symmetry": "B1", "area_percent_of_strongest": "<1", "kinetic_energy_and_motion": "O 70%, Ca 30%; shifts O₂ groups"}, {"frequency_cm-1": 298, "symmetry": "A2", "area_percent_of_strongest": "<1", "kinetic_energy_and_motion": "O 70%, Ca 30%"}, {"frequency_cm-1": 302, "symmetry": "B2", "area_percent_of_strongest": "<1", "kinetic_energy_and_motion": "O 73%, Ca 27%; shifts O₂ groups"}, {"frequency_cm-1": 311, "symmetry": "A2", "area_percent_of_strongest": 5, "kinetic_energy_and_motion": "O 70%, Ca 30%"}, {"frequency_cm-1": 313, "symmetry": "A1", "area_percent_of_strongest": 3, "kinetic_energy_and_motion": "O 83%, Ca 17%"}, {"frequency_cm-1": 314, "symmetry": "B1", "area_percent_of_strongest": 1, "kinetic_energy_and_motion": "O 79%, Ca 21%"}, {"frequency_cm-1": 324, "symmetry": "B2", "area_percent_of_strongest": 2, "kinetic_energy_and_motion": "O 68%, Ca 32%"}, {"frequency_cm-1": 330, "symmetry": "A1", "area_percent_of_strongest": 1, "kinetic_energy_and_motion": "O 87%; turns O₂ groups"}, {"frequency_cm-1": 338, "symmetry": "B2", "area_percent_of_strongest": "<1", "kinetic_energy_and_motion": "O 77%, Ca 23%; turns O₂ groups"}, {"frequency_cm-1": 339, "symmetry": "A2", "area_percent_of_strongest": 3, "kinetic_energy_and_motion": "O 80%, Ca 20%"}, {"frequency_cm-1": 345, "symmetry": "B1", "area_percent_of_strongest": 3, "kinetic_energy_and_motion": "O 95%; turns O₂ groups"}, {"frequency_cm-1": 360, "symmetry": "A1", "area_percent_of_strongest": 14, "kinetic_energy_and_motion": "O 94%; turns O₂ groups"}, {"frequency_cm-1": 361, "symmetry": "B1", "area_percent_of_strongest": "<1", "kinetic_energy_and_motion": "O 88%; turns O₂ groups"}, {"frequency_cm-1": 399, "symmetry": "B2", "area_percent_of_strongest": "<1", "kinetic_energy_and_motion": "O 75%, Ca 25%; shifts O₂ groups"}, {"frequency_cm-1": 404, "symmetry": "A2", "area_percent_of_strongest": 5, "kinetic_energy_and_motion": "O 73%, Ca 27%; shifts O₂ groups"}, {"frequency_cm-1": 866, "symmetry": "B1", "area_percent_of_strongest": 56, "kinetic_energy_and_motion": "O 100%; stretches O–O"}, {"frequency_cm-1": 871, "symmetry": "A2", "area_percent_of_strongest": 38, "kinetic_energy_and_motion": "O 100%; stretches O–O"}, {"frequency_cm-1": 882, "symmetry": "B2", "area_percent_of_strongest": 50, "kinetic_energy_and_motion": "O 100%; stretches O–O"}, {"frequency_cm-1": 888, "symmetry": "A1", "area_percent_of_strongest": 100, "kinetic_energy_and_motion": "O 100%; stretches O–O"}], "optical_modes_by_where_symmetry_allows_them": {"Raman": "9A2", "Raman and infrared": "8A1 + 8B1 + 8B2"}, "mean_electronic_permittivity": 3.21}, "ground_state": {"method": "r²SCAN", "program": "dft", "energy_above_hull_meV_per_atom": 0, "magnetic_order": "none"}, "notes_on_the_results": {"notes": ["In the vibration at 888 cm⁻¹, with the largest move of an atom taken as 0.1 Å, the first-order changes of length include +0.20 Å for O–O (1.49 Å long) and −0.08 to +0.03 Å for Ca–O (2.36 to 2.45 Å long, and changing most at 2.41).", "For the three strongest lines, the sites with at least 15% of the kinetic energy are: O2 (51%) and O1 (49%) in the A1 line at 888 cm⁻¹; O2 (51%) and O1 (49%) in the B1 line at 866 cm⁻¹; O2 (51%) and O1 (49%) in the B2 line at 882 cm⁻¹. An element's sites are numbered in the structure's order.", "A separate calculation of its harmonic spectrum, by frozen waves, found no imaginary mode at its own wavevectors."]}, "run_times": {"this_property": ["r²SCAN DFPT Γ-point phonons, permittivity and Born charges with their ground state (12 atoms, 60 k-points, further k-points of its own for the field's response): 19 s on 16 vCPUs (AMD EPYC).", "r²SCAN DFPT Raman tensors and χ⁽²⁾ with their ground state (12 atoms, 45 k-points, further k-points of its own for the field's response): 30 s on 16 vCPUs (AMD EPYC).", "Together these used 13 vCPU-minutes."]}}